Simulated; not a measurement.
{"formula": "In6MoO12", "space_group": "R-3", "property": "point defect", "of": {"defect": "interstitial H"}, "method": {"name": "HSE06 supercell at one k-point, with the atoms held where r²SCAN left them after a search in PBEsol, and corrected for its size", "program": "VASP 6.6.1, with our DFT code for the band gap and the permittivities, and pydefect 0.10.1 for the correction", "known_error": "Hydrogen's levels were 0.09 eV from measured ones on average in eight semiconductors, though in wide gaps it came out deep where a shallow state is also seen."}, "notes": ["Charges from +1 to −1 were calculated, in a supercell of 76 atoms whose images lie 9.5 Å apart. There, at one mean-value k-point, away from Γ, VASP relaxed twelve defect structures with PBEsol, and then, with r²SCAN, the best at each charge that the defect held. A relaxation stops, often at its first step in the second functional, once it is predicted to gain under 4 meV more in the first or 8 meV in the second, and that gain is counted. One that runs out of steps may have up to 50 meV left. The size correction (after Kumagai and Oba) uses a static permittivity of 21 to 99 by axis.", "Only its likeliest places were calculated, so a lower one may have been missed. Only the nearest neighbours are listed, so longer bonds may be left out.", "In such a compound of Mo, HSE06's gap may be too wide as well as too narrow, and the levels' depths err with it.", "The remaining notes are on the crystal's structure and ground state.", "The gap in r²SCAN is typically 20 to 30% too narrow, by our tests."], "caution": "Some of these results are doubtful; see the notes after them.", "structure": {"cell": {"a": 9.508, "c": 8.951}, "sites": [["In", "18f", 0.0336, 0.2497, 0.6445], ["Mo", "3a", 0, 0, 0], ["O", "18f", 0.0172, 0.1768, 0.8814], ["O", "18f", 0.0195, 0.2187, 0.3946]], "relaxed_in": "r²SCAN", "starting_structure": "a calculated one from the Alexandria database"}, "values": {"host_band_gap_eV": 3.67, "stable_charges": null, "transition_levels": [{"charges": "+1/0", "above_valence_band_eV": null, "below_conduction_band_eV": null}]}, "ground_state": {"method": "r²SCAN", "program": "our DFT code", "energy_above_hull_meV_per_atom": 32, "magnetic_order": "none"}, "notes_on_the_results": {"notes": ["VASP then ran HSE06 on two of the defect's structures and on the perfect cell, with the atoms held. Those are the states that were stable in r²SCAN or might become so, and the hybrid hasn't tested any other charge. The valence-band top is the perfect cell's highest level, moved by r²SCAN's step from its k-point to the true top, and the gap of 3.7 eV is HSE06's by our DFT code.", "The study in r²SCAN has these doubts. An electron traps itself beside it by 0.66 eV, and in the perfect crystal by 0.64 eV, so the defect hardly binds it, and the energy and levels at a charge of 0 aren't counted. The hybrid ran only on its structures, so a level beside a charge of 0 isn't settled here either.", "As the Fermi level rises through the gap, the defect's charge seems to go from +1 to 0. (+1/0) isn't settled, and came out 3.01 eV above the valence-band top and 0.66 eV below the conduction-band bottom. No negative state was found to be stable in the gap (but no starting structure put a second electron into the first one's distortion).", "Counting from the valence-band top, the study from r²SCAN's energies, in the same gap, has (+1/0) at 3.01 eV. That study's energy at a charge of 0 isn't plain r²SCAN's, whose self-interaction tends to spread a carrier. The trapped electron's energy is taken from its orbital, as calculated in the same structure without that carrier. Not all of that study's levels are settled.", "At a charge of +1, it has 1 O at 0.98 Å. At a charge of 0, with one unpaired electron and 83% of the atoms' spin on one Mo, it has 1 O at 0.98 Å.", "With self-interaction taken out, the study in r²SCAN traps an electron 0.66 eV from the conduction-band bottom, at a charge of 0. Methods can differ by half an eV or more on such a carrier, even on one structure."]}, "run_times": {"this_property": ["Our DFT code, r²SCAN single point (19 atoms, 54 k-points): 9 s on 4 vCPUs (Intel Xeon 6975P-C).", "Our DFT code, HSE06 single point with band energies (19 atoms, 54 k-points, bands at 3 k-points): 57 s on 16 vCPUs (AMD EPYC).", "Our DFT code, r²SCAN single point with band energies (19 atoms, 100 k-points, bands at 4 k-points): 5 s on 16 vCPUs (Intel Xeon).", "Our DFT code, r²SCAN DFPT Γ-point phonons, permittivity and Born charges with their ground state (19 atoms, 81 k-points, further k-points of its own for the field's response): 62 s on 16 vCPUs (AMD EPYC).", "Our DFT code, r²SCAN DFPT Γ-point phonons with their ground state (19 atoms, 275 k-points): 84 s on 16 vCPUs (AMD EPYC).", "pydefect, finite-size charge corrections, 21 runs: 2 to 4 s each on 4 vCPUs, summing to 52 s.", "Its runs, timed or not, include those on the perfect crystal, and the semilocal search for the defect's structures."]}}